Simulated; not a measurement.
{"formula": "LaEr3S6", "space_group": "P2_1/m", "property": "surface energy and band edges", "of": {"face": "(0 0 1)", "termination": "S, with ErS at 0.36 Å beneath it as cut"}, "method": {"name": "r²SCAN on a slab, with HSE06 for the band edges that are marked so", "program": "our DFT code", "known_error": "In our tests on ten faces, ionisation energies were on average 0.4 eV off in HSE06 and 0.8 in r²SCAN, and up to 1.1 and 1.7 too low (MgO), and seven faces' affinities 0.3 and 0.4 eV off on average, and up to 0.9 and 1.2; the surface energy is untested."}, "notes": ["The cut breaks 13.7 Er–S (2.76 to 2.77 Å) bonds per nm², for the two new faces together.", "The band edges leave out the 4f levels of Er, which may really lie in the gap and set the ionisation energy or the affinity.", "The slab is bare and stoichiometric. A learned potential (PET-OMat) chose its cut and starting positions, from which r²SCAN relaxed it, with its middle held. A reconstruction may have been missed.", "The remaining notes are on the crystal's structure and ground state.", "Er is calculated as trivalent, with its 4f electrons held in the core, so their moment and levels are left out. Its PAW file is pslibrary's, regenerated with an added f projector that was set by agreement with VASP.", "The gap in r²SCAN is typically 20 to 30% too narrow, by our tests."], "caution": "Some of these results are doubtful; see the notes after them.", "values": {"surface_energy_J_per_m2": 0.97, "ionisation_energy_eV": 5.31, "electron_affinity_eV": 3.95, "ionisation_energy_hse06_eV": 5.63, "electron_affinity_hse06_eV": 3.82, "gap_at_face_eV": 1.36, "tensile_surface_stress_averaged_over_directions_N_per_m": 0.5, "outer_atoms_move_out_from_slab_middle_A": {"S": 0.09}}, "structure": {"cell": {"a": 11.032, "b": 3.982, "c": 11.298, "beta": 108.88}, "sites": [["La", "2e", 0.0515, 0.25, 0.196], ["Er", "2e", 0.1613, 0.25, 0.5883], ["Er", "2e", 0.4457, 0.25, 0.3336], ["Er", "2e", 0.6786, 0.25, 0.001], ["S", "2e", 0.1219, 0.25, 0.9634], ["S", "2e", 0.3925, 0.25, 0.556], ["S", "2e", 0.4781, 0.25, 0.1111], ["S", "2e", 0.7287, 0.25, 0.7697], ["S", "2e", 0.8011, 0.25, 0.2514], ["S", "2e", 0.9179, 0.25, 0.5909]], "relaxed_in": "r²SCAN", "starting_structure": "a calculated one from the Materials Project", "slab": {"atoms": 40, "thickness_A": 21.4, "surface_cell": {"a": 3.98, "b": 11.03, "gamma": 90.0}}}, "ground_state": {"method": "r²SCAN", "program": "our DFT code", "energy_above_hull_meV_per_atom": 0, "magnetic_order_without_4f_moments": "none"}, "notes_on_the_results": {"notes": ["The surface stress isn't converged with thickness: a thinner slab gives 0.1 N/m."]}, "run_times": {"this_property": ["The learned potential PET-OMat, first guess at the structure, which DFT may not use (20 atoms): 9 s on 4 vCPUs (AMD EPYC).", "The learned potential PET-OMat, screening and relaxations of candidate slabs, 3 runs (at most 128 atoms): from 45 s (1 face) to 5.5 min (13 faces) on 16 vCPUs (AMD EPYC), summing to 7.4 min.", "Our DFT code, r²SCAN relaxation in a fixed cell, 6 runs (cell with vacuum): from 14 s (20 atoms, 10 k-points, 5 steps) to 97 s (100 atoms, 5 k-points, 7 steps) on 16 vCPUs (AMD EPYC), summing to 4.2 min.", "Our DFT code, r²SCAN single point, 7 runs: from 9 s (20 atoms, 80 k-points) to 67 s (100 atoms, 8 k-points, cell with vacuum) on 16 vCPUs (AMD EPYC), summing to 2.9 min.", "Our DFT code, r²SCAN single point, 7 runs (20 atoms): from 14 s to 28 s (both of those: 8 k-points, cell with vacuum) on 4 vCPUs (AMD EPYC), summing to 2.5 min.", "Our DFT code, r²SCAN single point with band energies, 3 runs (cell with vacuum): from 35 s (40 atoms, 12 k-points, bands at 21 k-points) to 2.2 min (100 atoms, 8 k-points, bands at 15 k-points) on 16 vCPUs (AMD EPYC), summing to 3.6 min.", "Our DFT code, r²SCAN single point with band energies, 2 runs (20 atoms, bands at 1 k-point): 15 s (18 k-points) and 25 s (48 k-points) on 4 vCPUs (AMD EPYC).", "Our DFT code, HSE06 single point, 2 runs: 5.9 min (20 atoms, 48 k-points) and 48 min (60 atoms, 5 k-points, cell with vacuum) on 32 vCPUs (AMD EPYC).", "Our DFT code, HSE06 single point, 2 runs (20 atoms, 8 k-points, cell with vacuum): 5.5 to 6.4 min each on 16 vCPUs (AMD EPYC).", "Together these used 37 vCPU-hours.", "These runs were for 3 cuts of its faces together."]}}